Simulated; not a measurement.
{"material": "KNbO₃/PbTiO₃ on KNbO₃(001)", "family": "junctions of perovskite oxides", "design": {"substrate": "KNbO3", "face": "001", "first": "KNbO3", "second": "PbTiO3"}, "junction": "KNbO₃/PbTiO₃ on KNbO₃(001)", "structure": "perovskite", "substrate": "KNbO₃", "face": "(001)", "method": {"program": "dft", "version": "0.2.0 for most permittivities and relaxations of superlattices", "settings": "PAW at 520 eV. Each layer is relaxed in r²SCAN as a strained bulk crystal. Its band edges are those of a dielectric-dependent hybrid, which is PBE0 with its share of exact exchange set once to the inverse of the layer's electronic permittivity in r²SCAN. r²SCAN adds the shifts from a finer k-mesh and from spin–orbit coupling. The potentials at the atoms of an r²SCAN superlattice line up the two layers, whose middles are held while the interfaces relax, and the barriers are the mean of its two interfaces'."}, "check_against_measurements": {"summary": "The barrier for holes was compared with five measured junctions (Schafranek et al., 2011; Treske et al., 2015; Baniecki et al., 2017; Kim et al., 2019; Hoffmann et al., 2026), which are too few for a verdict. Two of the five are photoemission values that their authors think 0.3 and 0.4 eV too small, and two more junctions were left out since laboratories disagree. Its mean error was 0.58 eV in a value, more than the measured values' mean size of 0.34 eV, and 0.43 eV in a change between two junctions, which beats predicting no change (0.73 eV) only through one of the five. Two barriers calculated as 1.1 eV were measured as 0.16 and 0.30 eV, and one calculated as −0.54 eV as 0.15 eV. HSE06, which hadn't been chosen beforehand, did better on the same five, with 0.37 eV in a value and 0.16 eV in a change. The barrier for electrons did worse than predicting no change, with a mean error of 1.2 eV on six junctions, whose values were derived from valence offsets and gaps, or from tunnelling fits that their authors call underestimates (Kim et al., 2017 and 2019; Cho et al., 2021). Alloys and the gaps are unchecked.", "properties": {"barrier for holes": {"bar": "missed, with too few cases, an error in a change of 0.43 eV, against a bar of 0.35 and 0.73 for predicting no change, and an error in a value of 0.58 eV, against a bar of 0.17", "least_change_taken_as_resolved": "0.75 eV"}}, "failed": {"barrier for electrons": "an error in a change of 0.83 eV, against a bar of 0.13 and 0.27 for predicting no change"}}, "warnings": "An alloy is one small ordered cell, the interfaces are undoped, and the atoms don't vibrate. Whether a layer could be grown, or would relax its strain, separate or take another structure, is untested. Each bulk layer keeps a centre of inversion, so a ferroelectric is calculated unpolarised. The superlattice's free planes can polarise. In five junctions with a titanate, barring their moves in the plane changed the r²SCAN line-up by up to 0.05 eV. Relaxed in the DFT code's r²SCAN, eleven alloys' lattice constants lay from 0.1% below to 0.8% above the interpolated ones, so an alloy's strains can be out by that much. Two B cations in equal amounts are in rock-salt order, whose gap may be far from a random alloy's. The layers share an AO plane at one interface and a BO₂ plane at the other, and the barriers are the mean of the two. Those planes leave no charge even where the cations' valences differ, so any electron gas is left out.", "definitions": "The barrier for electrons is the second layer's conduction edge less the first's, and that for holes is the first's valence edge less the second's. Of the four methods, the last is the result, and the only one that the check against measurements speaks of. The substrate only sets the lattice in the plane. Strain is positive under tension, against a lattice that in an alloy is interpolated linearly between calculated ones.", "barriers_from_the_first_layer_into_the_second_eV": {"r²SCAN": {"electrons": 0.431, "holes": -0.624}, "HSE06": {"electrons": 0.675, "holes": -0.931}, "dielectric-dependent hybrid": {"electrons": 0.465, "holes": -1.013}, "that hybrid with spin–orbit coupling": {"electrons": 0.469, "holes": -1.0}}, "calculated_alignment": "staggered (type II)", "layers": [{"material": "KNbO₃", "is_an_ordered_model_of_an_alloy": false, "strains_along_the_cell_vectors_in_the_plane_percent": [0.0, 0.0], "principal_strains_in_the_plane_percent": [0.0, 0.0], "strain_along_the_growth_percent": 0.0, "mean_bonds_A": {"Nb–O": 1.998}, "mean_B_O_B_angles_degrees": {"in the plane": 180.0, "across the plane": 180.0}, "electronic_permittivity_r2scan": 5.73, "share_of_exact_exchange": 0.174, "orbitals_of_the_edges_r2scan": {"valence": {"O 2p": 1.0}, "conduction": {"Nb 4d": 1.0}}, "gap_eV": {"r²SCAN": 1.947, "HSE06": 2.828, "dielectric-dependent hybrid": 2.934, "that hybrid with spin–orbit coupling": 2.889}, "structure_before_relaxing_A": {"symbols": ["O", "O", "O", "O", "O", "O", "O", "O", "O", "O", "O", "O", "Nb", "Nb", "Nb", "Nb", "K", "K", "K", "K"], "cell": [[5.652, 0.0, 0.0], [0.0, 5.652, 0.0], [0.0, 0.0, 7.992]], "positions": [[1.2717, 1.5543, -0.199828], [4.0977, 1.2717, 0.199828], [1.5543, 4.3803, -0.199828], [4.3803, 4.0977, 0.199828], [0.28256, 0.0, 1.998], [2.54344, 2.826, 1.998], [1.2717, 1.5543, 4.195828], [4.0977, 1.2717, 3.796172], [1.5543, 4.3803, 4.195828], [4.3803, 4.0977, 3.796172], [-0.28256, 0.0, 5.994], [3.10856, 2.826, 5.994], [0.0, 0.0, 0.0], [2.826, 2.826, 0.0], [0.0, 0.0, 3.996], [2.826, 2.826, 3.996], [2.826, 0.0, 1.998], [0.0, 2.826, 1.998], [2.826, 0.0, 5.994], [0.0, 2.826, 5.994]]}, "structure_after_relaxing_A": {"symbols": ["O", "O", "O", "O", "O", "O", "O", "O", "O", "O", "O", "O", "Nb", "Nb", "Nb", "Nb", "K", "K", "K", "K"], "cell": [[5.652, 0.0, 0.0], [0.0, 5.652, 0.0], [0.0, 0.0, 7.992261]], "positions": [[1.413109, 1.412932, 7.992041], [4.239109, 1.413068, 0.00022], [1.412891, 4.238932, 7.992041], [4.238891, 4.239068, 0.00022], [-0.000508, -0.000347, 1.998065], [2.826508, 2.825653, 1.998065], [1.413109, 1.412932, 3.99635], [4.239109, 1.413068, 3.99591], [1.412891, 4.238932, 3.99635], [4.238891, 4.239068, 3.99591], [5.652508, 0.000347, 5.994196], [2.825492, 2.826347, 5.994196], [0.0, -0.0, 0.0], [2.826, 2.826, 0.0], [0.0, -0.0, 3.99613], [2.826, 2.826, 3.99613], [2.825328, -0.000307, 1.998065], [0.000672, 2.825693, 1.998065], [2.826672, 0.000307, 5.994196], [-0.000672, 2.826307, 5.994196]]}}, {"material": "PbTiO₃", "is_an_ordered_model_of_an_alloy": false, "strains_along_the_cell_vectors_in_the_plane_percent": [1.58, 1.58], "principal_strains_in_the_plane_percent": [1.58, 1.58], "strain_along_the_growth_percent": -1.33, "mean_bonds_A": {"Ti–O": 1.983}, "mean_B_O_B_angles_degrees": {"in the plane": 173.4, "across the plane": 171.2}, "electronic_permittivity_r2scan": 7.62, "share_of_exact_exchange": 0.131, "orbitals_of_the_edges_r2scan": {"valence": {"O 2p": 0.74, "Pb 6s": 0.258}, "conduction": {"Ti 3d": 0.997}}, "gap_eV": {"r²SCAN": 1.754, "HSE06": 2.573, "dielectric-dependent hybrid": 2.387, "that hybrid with spin–orbit coupling": 2.359}, "structure_before_relaxing_A": {"symbols": ["O", "O", "O", "O", "O", "O", "O", "O", "O", "O", "O", "O", "Ti", "Ti", "Ti", "Ti", "Pb", "Pb", "Pb", "Pb"], "cell": [[5.652, 0.0, 0.0], [0.0, 5.652, 0.0], [0.0, 0.0, 7.795259]], "positions": [[1.2717, 1.5543, -0.194874], [4.0977, 1.2717, 0.194874], [1.5543, 4.3803, -0.194874], [4.3803, 4.0977, 0.194874], [0.282611, 0.0, 1.948815], [2.543389, 2.826, 1.948815], [1.2717, 1.5543, 4.092503], [4.0977, 1.2717, 3.702756], [1.5543, 4.3803, 4.092503], [4.3803, 4.0977, 3.702756], [-0.282611, 0.0, 5.846444], [3.108611, 2.826, 5.846444], [0.0, 0.0, 0.0], [2.826, 2.826, 0.0], [0.0, 0.0, 3.897629], [2.826, 2.826, 3.897629], [2.826, 0.0, 1.948815], [0.0, 2.826, 1.948815], [2.826, 0.0, 5.846444], [0.0, 2.826, 5.846444]]}, "structure_after_relaxing_A": {"symbols": ["O", "O", "O", "O", "O", "O", "O", "O", "O", "O", "O", "O", "Ti", "Ti", "Ti", "Ti", "Pb", "Pb", "Pb", "Pb"], "cell": [[5.652, 0.0, 0.0], [0.0, 5.652, 0.0], [0.0, 0.0, 7.764643]], "positions": [[1.412213, 1.413779, 7.649883], [4.238213, 1.412221, 0.11476], [1.413787, 4.239779, 7.649883], [4.239787, 4.238221, 0.11476], [0.149241, -1.6e-05, 1.941161], [2.676759, 2.825984, 1.941161], [1.412213, 1.413779, 3.997082], [4.238213, 1.412221, 3.767561], [1.413787, 4.239779, 3.997082], [4.239787, 4.238221, 3.767561], [5.502759, 1.6e-05, 5.823482], [2.975241, 2.826016, 5.823482], [-0.0, -0.0, -0.0], [2.826, 2.826, -0.0], [0.0, -0.0, 3.882322], [2.826, 2.826, 3.882322], [2.847763, 0.00017, 1.941161], [-0.021763, 2.82617, 1.941161], [2.804237, -0.00017, 5.823482], [0.021763, 2.82583, 5.823482]]}}], "superlattice": {"thicknesses_A": {"KNbO₃": 22.0, "PbTiO₃": 25.2}, "atoms_held": [1, 3, 6, 8, 11, 14, 17, 20, 23, 26, 29, 31, 34, 36, 39, 42, 45, 48, 51, 53, 56, 59, 63, 66, 70, 73, 76, 79, 82, 85, 89, 92, 95, 98, 102, 105, 108, 111, 115, 118], "structure_before_relaxing_A": {"symbols": ["O", "O", "O", "O", "O", "O", "O", "O", "O", "O", "O", "O", "O", "O", "O", "O", "O", "O", "O", "O", "O", "O", "O", "O", "O", "O", "O", "O", "O", "O", "O", "O", "O", "Nb", "Nb", "Nb", "Nb", "Nb", "Nb", "Nb", "Nb", "Nb", "Nb", "Nb", "K", "K", "K", "K", "K", "K", "K", "K", "K", "K", "K", "O", "O", "O", "O", "O", "O", "O", "O", "O", "O", "O", "O", "O", "O", "O", "O", "O", "O", "O", "O", "O", "O", "O", "O", "O", "O", "O", "O", "O", "O", "O", "O", "O", "O", "O", "O", "O", "O", "O", "Ti", "Ti", "Ti", "Ti", "Ti", "Ti", "Ti", "Ti", "Ti", "Ti", "Ti", "Ti", "Ti", "Pb", "Pb", "Pb", "Pb", "Pb", "Pb", "Pb", "Pb", "Pb", "Pb", "Pb", "Pb", "Pb"], "cell": [[5.652, 0.0, 0.0], [0.0, 5.652, 0.0], [0.0, 0.0, 47.213808]], "positions": [[1.413109, 1.412932, 47.213588], [1.413109, 1.412932, 7.992041], [1.413109, 1.412932, 15.984302], [4.239109, 1.413068, 7.992481], [4.239109, 1.413068, 15.984742], [1.412891, 4.238932, 47.213588], [1.412891, 4.238932, 7.992041], [1.412891, 4.238932, 15.984302], [4.238891, 4.239068, 7.992481], [4.238891, 4.239068, 15.984742], [5.651492, 5.651653, 1.998065], [5.651492, 5.651653, 9.990326], [5.651492, 5.651653, 17.982587], [2.826508, 2.825653, 1.998065], [2.826508, 2.825653, 9.990326], [2.826508, 2.825653, 17.982587], [1.413109, 1.412932, 3.99635], [1.413109, 1.412932, 11.988611], [1.413109, 1.412932, 19.980872], [4.239109, 1.413068, 3.99591], [4.239109, 1.413068, 11.988171], [4.239109, 1.413068, 19.980432], [1.412891, 4.238932, 3.99635], [1.412891, 4.238932, 11.988611], [1.412891, 4.238932, 19.980872], [4.238891, 4.239068, 3.99591], [4.238891, 4.239068, 11.988171], [4.238891, 4.239068, 19.980432], [0.000508, 0.000347, 5.994196], [0.000508, 0.000347, 13.986457], [2.825492, 2.826347, 5.994196], [2.825492, 2.826347, 13.986457], [2.825492, 2.826347, 21.978718], [-0.0, -0.0, 0.0], [-0.0, -0.0, 7.992261], [-0.0, -0.0, 15.984522], [2.826, 2.826, 7.992261], [2.826, 2.826, 15.984522], [-0.0, -0.0, 3.99613], [-0.0, -0.0, 11.988391], [-0.0, -0.0, 19.980652], [2.826, 2.826, 3.99613], [2.826, 2.826, 11.988391], [2.826, 2.826, 19.980652], [2.825328, 5.651693, 1.998065], [2.825328, 5.651693, 9.990326], [2.825328, 5.651693, 17.982587], [0.000672, 2.825693, 1.998065], [0.000672, 2.825693, 9.990326], [0.000672, 2.825693, 17.982587], [2.826672, 0.000307, 5.994196], [2.826672, 0.000307, 13.986457], [5.651328, 2.826307, 5.994196], [5.651328, 2.826307, 13.986457], [5.651328, 2.826307, 21.978718], [1.412213, 1.413779, 23.805118], [1.412213, 1.413779, 31.569761], [1.412213, 1.413779, 39.334404], [4.238213, 1.412221, 24.034638], [4.238213, 1.412221, 31.799281], [4.238213, 1.412221, 39.563924], [4.238213, 1.412221, 0.11476], [1.413787, 4.239779, 23.805118], [1.413787, 4.239779, 31.569761], [1.413787, 4.239779, 39.334404], [4.239787, 4.238221, 24.034638], [4.239787, 4.238221, 31.799281], [4.239787, 4.238221, 39.563924], [4.239787, 4.238221, 0.11476], [0.149241, 5.651984, 25.861039], [0.149241, 5.651984, 33.625682], [0.149241, 5.651984, 41.390325], [2.676759, 2.825984, 25.861039], [2.676759, 2.825984, 33.625682], [2.676759, 2.825984, 41.390325], [1.412213, 1.413779, 27.91696], [1.412213, 1.413779, 35.681603], [1.412213, 1.413779, 43.446246], [4.238213, 1.412221, 27.687439], [4.238213, 1.412221, 35.452082], [4.238213, 1.412221, 43.216725], [1.413787, 4.239779, 27.91696], [1.413787, 4.239779, 35.681603], [1.413787, 4.239779, 43.446246], [4.239787, 4.238221, 27.687439], [4.239787, 4.238221, 35.452082], [4.239787, 4.238221, 43.216725], [5.502759, 1.6e-05, 21.978717], [5.502759, 1.6e-05, 29.74336], [5.502759, 1.6e-05, 37.508003], [5.502759, 1.6e-05, 45.272646], [2.975241, 2.826016, 29.74336], [2.975241, 2.826016, 37.508003], [2.975241, 2.826016, 45.272646], [-0.0, -0.0, 23.919878], [-0.0, -0.0, 31.684521], [-0.0, -0.0, 39.449164], [2.826, 2.826, 23.919878], [2.826, 2.826, 31.684521], [2.826, 2.826, 39.449164], [2.826, 2.826, -0.0], [-0.0, -0.0, 27.8022], [-0.0, -0.0, 35.566843], [-0.0, -0.0, 43.331486], [2.826, 2.826, 27.8022], [2.826, 2.826, 35.566843], [2.826, 2.826, 43.331486], [2.847763, 0.00017, 25.861039], [2.847763, 0.00017, 33.625682], [2.847763, 0.00017, 41.390325], [5.630237, 2.82617, 25.861039], [5.630237, 2.82617, 33.625682], [5.630237, 2.82617, 41.390325], [2.804237, 5.65183, 21.978717], [2.804237, 5.65183, 29.74336], [2.804237, 5.65183, 37.508003], [2.804237, 5.65183, 45.272646], [0.021763, 2.82583, 29.74336], [0.021763, 2.82583, 37.508003], [0.021763, 2.82583, 45.272646]]}, "structure_after_relaxing_A": {"symbols": ["O", "O", "O", "O", "O", "O", "O", "O", "O", "O", "O", "O", "O", "O", "O", "O", "O", "O", "O", "O", "O", "O", "O", "O", "O", "O", "O", "O", "O", "O", "O", "O", "O", "Nb", "Nb", "Nb", "Nb", "Nb", "Nb", "Nb", "Nb", "Nb", "Nb", "Nb", "K", "K", "K", "K", "K", "K", "K", "K", "K", "K", "K", "O", "O", "O", "O", "O", "O", "O", "O", "O", "O", "O", "O", "O", "O", "O", "O", "O", "O", "O", "O", "O", "O", "O", "O", "O", "O", "O", "O", "O", "O", "O", "O", "O", "O", "O", "O", "O", "O", "O", "Ti", "Ti", "Ti", "Ti", "Ti", "Ti", "Ti", "Ti", "Ti", "Ti", "Ti", "Ti", "Ti", "Pb", "Pb", "Pb", "Pb", "Pb", "Pb", "Pb", "Pb", "Pb", "Pb", "Pb", "Pb", "Pb"], "cell": [[5.652, 0.0, 0.0], [0.0, 5.652, 0.0], [0.0, 0.0, 47.213808]], "positions": [[1.358109, 1.421065, 47.211292], [1.413109, 1.412932, 7.992041], [1.448401, 1.411576, 15.980731], [4.239109, 1.413068, 7.992481], [4.27697, 1.414317, 15.979356], [1.358831, 4.23053, 47.213568], [1.412891, 4.238932, 7.992041], [1.448738, 4.242226, 15.980535], [4.238891, 4.239068, 7.992481], [4.2769, 4.239106, 15.979617], [5.649069, 5.65292, 2.020335], [5.651492, 5.651653, 9.990326], [5.64926, 5.652476, 17.976111], [2.837133, 2.825419, 2.020802], [2.826508, 2.825653, 9.990326], [2.826469, 2.827002, 17.967994], [1.4448, 1.409602, 4.007135], [1.413109, 1.412932, 11.988611], [1.379562, 1.416558, 19.965176], [4.277719, 1.409219, 4.014684], [4.239109, 1.413068, 11.988171], [4.196233, 1.404903, 19.963292], [1.445477, 4.241927, 4.006747], [1.412891, 4.238932, 11.988611], [1.377769, 4.236514, 19.965135], [4.27829, 4.241698, 4.014556], [4.238891, 4.239068, 11.988171], [4.19378, 4.251796, 19.964088], [0.0161, -0.000199, 6.003582], [0.000508, 0.000347, 13.986457], [2.837976, 2.825621, 6.005442], [2.825492, 2.826347, 13.986457], [2.812854, 2.827906, 21.932526], [0.120678, -0.002166, 0.089085], [0.0, 0.0, 7.992261], [-0.113539, -0.000729, 15.974788], [2.826, 2.826, 7.992261], [2.710791, 2.825388, 15.984481], [-0.117913, 0.000377, 4.042334], [0.0, 0.0, 11.988391], [0.13581, 0.000374, 19.959247], [2.705982, 2.826121, 3.978192], [2.826, 2.826, 11.988391], [2.942224, 2.826091, 19.976891], [2.831894, 5.651067, 2.01094], [2.825328, 5.651693, 9.990326], [2.832456, 5.652604, 17.96509], [-0.002301, 2.824339, 2.011878], [0.000672, 2.825693, 9.990326], [-0.003068, 2.826371, 17.96745], [2.798118, 0.000606, 6.012301], [2.826672, 0.000307, 13.986457], [5.627676, 2.826221, 6.012723], [5.651328, 2.826307, 13.986457], [5.719232, 2.826613, 21.993153], [1.362494, 1.404617, 23.917947], [1.412213, 1.413779, 31.569761], [1.332448, 1.417596, 39.370359], [4.139915, 1.395683, 23.91182], [4.238213, 1.412221, 31.799281], [4.163375, 1.405627, 39.511561], [4.173687, 1.413164, 0.001885], [1.366654, 4.256659, 23.913312], [1.413787, 4.239779, 31.569761], [1.33546, 4.23903, 39.369809], [4.142277, 4.256128, 23.91141], [4.239787, 4.238221, 31.799281], [4.165933, 4.245169, 39.513826], [4.173466, 4.239627, 0.002326], [-0.093722, 5.65506, 25.852132], [0.149241, 5.651984, 33.625682], [-0.077693, 5.655544, 41.391861], [2.690766, 2.831054, 25.852002], [2.676759, 2.825984, 33.625682], [2.660893, 2.826355, 41.398687], [1.325863, 1.426621, 27.844058], [1.412213, 1.413779, 35.681603], [1.31676, 1.427224, 43.358709], [4.158343, 1.399484, 27.763736], [4.238213, 1.412221, 35.452082], [4.148521, 1.399181, 43.319811], [1.334585, 4.237117, 27.848438], [1.413787, 4.239779, 35.681603], [1.318199, 4.225409, 43.356971], [4.163929, 4.248417, 27.765273], [4.239787, 4.238221, 35.452082], [4.148329, 4.253248, 43.317452], [5.529018, 0.001561, 21.935376], [5.481761, 0.003594, 29.743017], [5.502759, 1.6e-05, 37.508003], [5.516104, -0.000598, 45.275398], [2.834056, 2.825378, 29.741124], [2.975241, 2.826016, 37.508003], [2.717994, 2.828683, 45.285854], [0.195651, -0.000276, 23.914193], [0.0, 0.0, 31.684521], [0.119217, -0.002361, 39.430206], [2.958816, 2.823282, 23.909902], [2.826, 2.826, 31.684521], [2.976576, 2.823478, 39.457726], [2.988099, 2.82382, 0.08057], [0.148693, -2.6e-05, 27.80574], [0.0, 0.0, 35.566843], [0.157929, -0.002883, 43.321259], [3.000548, 2.825026, 27.798814], [2.826, 2.826, 35.566843], [2.983659, 2.823828, 43.358088], [3.113494, -0.008478, 25.859019], [2.847763, 0.00017, 33.625682], [3.104933, -0.006824, 41.391153], [5.934975, 2.818551, 25.838444], [5.630237, 2.82617, 33.625682], [5.921798, 2.817147, 41.395983], [3.077161, 5.647498, 22.12427], [2.994384, 5.650319, 29.74154], [2.804237, 5.65183, 37.508003], [3.082579, 5.645795, 45.276259], [0.223182, 2.823733, 29.751913], [0.021763, 2.82583, 37.508003], [0.286645, 2.82053, 45.269354]]}}, "run_times": ["r²SCAN relaxation of a strained layer in the DFT code, 4 runs (20 atoms): 16 to 40 s each on 16 vCPUs (AMD EPYC, Intel Xeon).", "r²SCAN bands and permittivity of a strained layer in the DFT code, 2 runs (20 atoms): 57 to 78 s each on 16 vCPUs (AMD EPYC, Intel Xeon).", "r²SCAN, HSE06, dielectric-dependent hybrid and spin–orbit levels of a strained layer in the DFT code, 2 runs (20 atoms): 92 to 101 s each on 16 vCPUs (AMD EPYC).", "r²SCAN relaxation of the superlattice (120 atoms): 377 s on 16 vCPUs (AMD EPYC)."]}